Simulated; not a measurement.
{"formula": "Y3TaO7", "space_group": "C222_1", "property": "point defect", "of": {"defect": "Fe on Ta's site"}, "method": {"name": "HSE06 supercell at one k-point, with the atoms held where r²SCAN left them after a search in PBEsol, and corrected for its size", "program": "VASP 6.6.1, with our DFT code for the band gap and the permittivities, and pydefect 0.10.1 for the correction", "known_error": "Twelve levels of V to Ni in five semiconductors, none an oxide or halide, lay 0.2 eV too near the valence band on average and up to 0.75."}, "notes": ["Charges from +1 to −4 were calculated, in a supercell of 66 atoms whose images lie 9.8 Å apart. There, at one mean-value k-point, away from Γ, VASP relaxed 27 defect structures with PBEsol, and then, with r²SCAN, the best at each charge that the defect held. A relaxation stops, often at its first step in the second functional, once it is predicted to gain under 4 meV more in the first or 8 meV in the second, and that gain is counted. One that runs out of steps may have up to 50 meV left. The size correction (after Kumagai and Oba) uses a static permittivity of 22 to 24 by axis.", "Only the nearest neighbours are listed, so longer bonds may be left out.", "The remaining notes are on the crystal's structure and ground state.", "In a wide-gap oxide of Ti, V, Nb, Ta, Mo or W, the gap in r²SCAN is typically 0 to 15% below the measured edge of absorption, by our tests."], "caution": "Some of these results are doubtful; see the notes after them.", "values": {"host_band_gap_eV": 5.15, "stable_charges": null, "transition_levels": [{"charges": "+1/0", "above_valence_band_eV": 0.52, "below_conduction_band_eV": 4.63}, {"charges": "0/-1", "above_valence_band_eV": 0.88, "below_conduction_band_eV": 4.27}, {"charges": "-1/-2", "above_valence_band_eV": 1.41, "below_conduction_band_eV": 3.74}, {"charges": "-2/-3", "above_valence_band_eV": 3.7, "below_conduction_band_eV": 1.44}, {"charges": "-3/-4", "above_valence_band_eV": null, "below_conduction_band_eV": null}]}, "structure": {"cell": {"a": 7.505, "b": 10.491, "c": 7.432}, "sites": [["Y", "4a", -0.0324, 0, 0], ["Y", "8c", 0.2328, 0.2675, 0.2579], ["Ta", "4a", 0.4982, 0, 0], ["O", "4b", 0, 0.1396, 0.25], ["O", "4b", 0, 0.433, 0.25], ["O", "4b", 0, 0.8712, 0.25], ["O", "8c", 0.1804, 0.3717, 0.5425], ["O", "8c", 0.2046, 0.3772, 0.9755]], "relaxed_in": "r²SCAN", "starting_structure": "a measured one from the Crystallography Open Database"}, "ground_state": {"method": "r²SCAN", "program": "our DFT code", "energy_above_hull_meV_per_atom": 0, "magnetic_order": "none"}, "notes_on_the_results": {"notes": ["VASP then ran HSE06 on six of the defect's structures and on the perfect cell, with the atoms held. Those are the states that were stable in r²SCAN or might become so, and the hybrid hasn't tested any other charge. The valence-band top is the perfect cell's highest level, moved by r²SCAN's step from its k-point to the true top, and the gap of 5.1 eV is HSE06's by our DFT code. These values leave out spin–orbit coupling, which narrows the ground state's gap by 0.07 eV.", "The study in r²SCAN has these doubts. At a charge of −4, but for the move of the conduction-band bottom to HSE06's, electrons are bound hardly more deeply than in the perfect crystal, if at all, and may lie on the host. So that charge isn't counted. Whether a charge more negative than −3 is stable isn't known, since that turns on an energy that this method can't give. The hybrid ran only on its structures, so a level beside a charge of −4 isn't settled here either.", "As the Fermi level rises through the gap, the defect's charge seems to go from +1 to 0, then −1, then −2, then −3, then −4. (+1/0) lies 0.52 eV above the valence-band top and 4.63 eV below the conduction-band bottom. (0/−1) lies 0.88 eV above the valence-band top and 4.27 eV below the conduction-band bottom. (−1/−2) lies 1.41 eV above the valence-band top and 3.74 eV below the conduction-band bottom. (−2/−3) lies 3.70 eV above the valence-band top and 1.44 eV below the conduction-band bottom. (−3/−4) isn't settled, and came out 5.14 eV above the valence-band top and 0.00 eV below the conduction-band bottom.", "Counting from the valence-band top, the study from r²SCAN's energies, in the same gap, has (+1/0) at 0.71 eV; (0/−1) at 1.62 eV; (−1/−2) at 2.08 eV; (−2/−3) at 3.98 eV; (−3/−4) at 5.04 eV. Not all of that study's levels are settled.", "At a charge of −3, with four unpaired electrons and 94% of the atoms' spin on one Fe, it has 6 O at 2.05 to 2.15 Å, where Ta had 6 O at 1.93 to 2.02 Å. At a charge of −4, with five unpaired electrons and 79% of the atoms' spin on one Fe, it has 6 O at 2.03 to 2.20 Å, where Ta had 6 O at 1.93 to 2.02 Å. At a charge of −2, with five unpaired electrons and 87% of the atoms' spin on one Fe, it has 6 O at 2.00 to 2.04 Å, where Ta had 6 O at 1.93 to 2.02 Å. At a charge of −1, with four unpaired electrons and 92% of the atoms' spin on one Fe, it has 6 O at 1.84 to 2.05 Å, where Ta had 6 O at 1.93 to 2.02 Å. At a charge of 0, with three unpaired electrons and 90% of the atoms' spin on one Fe, it has 6 O at 1.80 to 1.92 Å, where Ta had 6 O at 1.93 to 2.02 Å.", "At a charge of +1, HSE06 leaves a force of 0.8 eV/Å, net of any in the perfect cell, on an atom, so that state might gain up to some tenths of an eV by relaxing.", "Where Fe has a partly filled d or f shell, its levels are less sure, since its structures and spins are r²SCAN's, and a hybrid too can misplace such a shell. That near the conduction-band bottom, and at so high a charge, (−3/−4) may not lie in the gap at all, given the error of the correction for the cell's size.", "In the study in r²SCAN, the last hole at a charge of +1 is bound hardly more deeply, if at all, than one that traps itself in the perfect crystal, which gains 0.67 eV with its self-interaction avoided. So it may belong or pass to the host, and that charge may not be stable. In such a compound of Ta, HSE06's gap may be too wide as well as too narrow, and the levels' depths err with it.", "Another form of this crystal is 1 meV per atom lower, so this one may be unstable to a distortion that this supercell can't hold."]}, "run_times": {"this_property": ["Our DFT code, r²SCAN single point (22 atoms, 36 k-points): 15 s on 4 vCPUs (AMD EPYC).", "Our DFT code, HSE06 single point with band energies (22 atoms, 3×3×3 k-mesh, bands at 4 k-points): 82 s on 16 vCPUs (AMD EPYC).", "Our DFT code, r²SCAN single point with band energies (22 atoms, 64 k-points, bands at 4 k-points): 20 s on 4 vCPUs (AMD EPYC).", "Our DFT code, r²SCAN DFPT Γ-point phonons, permittivity and Born charges with their ground state (22 atoms, 36 k-points, further k-points of its own for the field's response): 81 s on 16 vCPUs (AMD EPYC).", "pydefect, finite-size charge corrections, 34 runs: 2 to 4 s each on 4 vCPUs, summing to 86 s.", "Its runs, timed or not, include those on the perfect crystal, and the semilocal search for the defect's structures."]}}